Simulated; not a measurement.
{"formula": "Na3NpO4(OH)2", "space_group": "Fdd2", "property": "large polarons", "method": {"name": "r²SCAN, by Fröhlich's model and Feynman's solution of it, from the band masses, the Born charges and the vibrations at Γ", "program": "dft", "known_error": "In our tests on six simple semiconductors and halides, the electrons' coupling lay within 20% of the value that follows from measurements in five (listed by Devreese, arXiv:cond-mat/0004497) and was half of it in CuCl (whose measured phonon we took from memory), and holes, edges of d or f bands and compounds of Pb, Bi or Po weren't tested."}, "notes": ["Spin–orbit coupling is left out. Where an edge is made of the levels of Np, other than s levels, it can change that carrier's mass severalfold, and the other values change with the mass.", "Masses are in electron masses, at the polar phonons' energy from each band edge, and α is the Fröhlich coupling. The model leaves out short-range forces, which can trap a carrier whatever its α.", "Here k is in the reciprocal vectors of the cell that is given.", "The remaining notes are on the crystal's structure and ground state.", "Where empty 5f levels set the gap, that in r²SCAN can be far narrower than a hybrid functional's, and we haven't tested it against measurement.", "With spin–orbit coupling a gap in r²SCAN is usually too narrow, so it needn't be nearer the real one than the gap without."], "caution": "Some of these results are doubtful; see the notes after them.", "values": {"electron_frohlich_coupling": null, "electron_polaron_binding_meV": null, "electron_polaron_mass_m_e": null, "hole_frohlich_coupling": null, "hole_polaron_binding_meV": null, "hole_polaron_mass_m_e": null, "mean_longitudinal_polar_phonon_meV": null}, "structure": {"cell": {"a": 5.927, "b": 20.072, "c": 10.211}, "sites": [["Na", "8a", 0, 0, 0], ["Na", "16b", 0.0042, 0.0911, 0.3422], ["Np", "8a", 0, 0, 0.6656], ["O", "16b", 0.0579, 0.3205, 0.402], ["O", "16b", 0.1054, 0.3027, 0.7851], ["O", "16b", 0.1094, 0.3022, 0.0482], ["H", "16b", 0.0065, 0.3624, 0.3651]], "relaxed_in": "r²SCAN", "starting_structure": "a measured one from the Crystallography Open Database"}, "ground_state": {"method": "r²SCAN", "program": "dft", "energy_above_hull_meV_per_atom": 5, "magnetic_order": "none"}, "notes_on_the_results": {"notes": ["A polar vibration is so soft that the coupling depends on small errors in the forces. The lowest polar one lies at 29 cm⁻¹, and its kinetic energy is 57% Np, 25% O and 18% Na. Adding (2.5 meV)² to the square of each vibration's energy changes the coupling by more than our limit of 8%.", "ε∞ is 2.87 and ε₀ is 9.37, and 1/ε∞ − 1/ε₀, as a mean over directions, is 0.233. The longitudinal polar modes that screen most lie between 5 and 97 meV. One mean stands for them only roughly. Of all this, only ε∞ counts as a value.", "Electrons, at the zone-boundary point k = (0, 0, 1): their bands are flat in some direction, so they have no mass, and the model doesn't apply.", "Holes, at a point near k = (0, 0.89, 0): the conductivity mass is 5.8, and α uses ⟨√m⟩² = 6.8, over 2 bands. Summed over the polar modes, α is 13.29, and with a mean phonon of 35 meV the length √(ħ/2mω) is 4.0 Å. The polaron is bound by 757 meV, and its mass is 11000. With the band's anisotropy, the coupling is taken to add to the polaron's mass as α = 18.35 would in a round band. The bands' mixing, which is left out, would make the polaron heavier. By direction and band, the masses run from about 1.5 to 24 or more, so one mass stands for them only roughly. The polaron's binding and mass are unsure, since so strongly coupled a carrier may well trap itself and hop, which a large polaron's model doesn't describe. None of these numbers for the holes counts as a value, since they rest on that soft vibration, and since in r²SCAN another valley at a point near k = (0.15, 1, 1), or a flat stretch of the band, lies within 0.05 eV of their edge, and the model leaves that out."]}, "run_times": {"this_property": ["r²SCAN DFPT Γ-point phonons, permittivity and Born charges with their ground state (24 atoms, 48 k-points, 96-point k-mesh for the field's response in a reduced basis): 11 min on 16 vCPUs (AMD EPYC).", "r²SCAN single point with band energies, 2 runs (24 atoms, 32 k-points): 13 s (bands at 56 k-points) and 51 s (bands at 99 k-points) on 16 vCPUs.", "r²SCAN single point with band energies, 5 runs (24 atoms, 32 k-points): from 31 s (bands at 1 k-point) to 38 s (bands at 10 k-points) on 4 vCPUs (Intel Xeon), summing to 2.9 min.", "Together these used 3.4 vCPU-hours."]}}